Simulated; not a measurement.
{"formula": "ZrNCl", "space_group": "Pmmn", "property": "refractive index and optical absorption", "method": {"name": "r²SCAN+rVV10 by independent particles, moved to HSE06's gap, without excitons, local fields, phonons or spin–orbit coupling", "program": "dft", "known_error": "In our tests on 54 crystals with direct gaps over 1.2 eV, it missed the refractive index measured below the gap by 3% on average, while Abbe numbers were about a quarter too high, and absorption near the edge was often only half the measured."}, "notes": ["Local fields would lower the index and the absorption most for light polarised perpendicular to its layers. In our tests on four layered semiconductors, that index less the one within the layers was 0.2 to 0.6 too high, so a large birefringence may be half the real one, and a small one many times too small or of the wrong sign.", "The onsets share the error of HSE06's gap. In our tests on 150 semiconductors to which it gave 1 to 4 eV, HSE06 missed the measured gap by 0.3 eV on average, and was up to about 1 eV too narrow in ionic ones.", "The remaining notes are on the crystal's structure and ground state.", "The gap in r²SCAN+rVV10 is typically 20 to 30% too narrow, by our tests."], "structure": {"origin_choice": 2, "cell": {"a": 3.536, "b": 4.118, "c": 8.095}, "sites": [["Zr", "2a", 0.25, 0.25, 0.1108], ["N", "2b", 0.25, 0.75, 0.0387], ["Cl", "2b", 0.25, 0.75, 0.6518]], "relaxed_in": "r²SCAN+rVV10", "starting_structure": "a calculated one from the Materials Cloud three-dimensional crystals database, as copied in the data set Massive Atomic Diversity"}, "values": {"refractive_index_at_long_wavelengths": 2.24, "electronic_permittivity": 5.0, "refractive_index_at_589_nm": 2.34, "refractive_index_at_589_nm_by_polarisation": {"along a": 2.46, "along b": 2.43, "along c": 2.11}, "birefringence_at_long_wavelengths": 0.281, "birefringence_at_589_nm": 0.357, "abbe_number": 14, "onset_of_direct_absorption_at_1_per_μm_eV": 2.91, "onset_above_band_gap_eV": 0.0, "onset_of_direct_absorption_at_10_per_μm_eV": 4.2, "direct_absorption_at_589_nm_per_μm": 0, "efficiency_of_an_ideal_solar_cell_0.5_μm_thick_by_direct_absorption_percent": 5.5}, "measured": ["Measured on ZrNCl (R-3m): electronic permittivity 5 (in the basal plane, optical reflectivity)."], "ground_state": {"method": "r²SCAN+rVV10", "program": "dft", "energy_above_hull_meV_per_atom": 59, "magnetic_order": "none"}, "notes_on_the_results": {"notes": ["Every transition is moved up by 0.68 eV, which makes the least direct gap 2.91 eV, as in HSE06. That is also its band gap.", "The transition across r²SCAN+rVV10's least direct gap, at Γ, is allowed: its Kane energy 2|p|²/m is 1.79 eV, as a mean over polarisations (5.4 along a, 0.00 along b and 0.00 along c).", "Some polarisation reaches 1 per μm at 2.91 eV, and at 4.81 eV all of them do, a spread of 1.89 eV. By axis, it is first reached at 2.91 eV along a, 3.40 eV along b and 4.81 eV along c.", "Up to 10 eV, the mean ε₂, smoothed by 0.1 eV, has peaks of 0.68 at 3.1 eV, 7.9 at 5.5 eV, 5.2 at 7.8 eV and 6.0 at 9.2 eV.", "Sunlight (AM1.5G) offers 2.4 mA/cm² above the band gap of 2.91 eV, of which a film 500 nm thick on a mirror, with no reflection at its front, absorbs 2.3. With only the radiative loss of a perfect absorber with that gap, a film's efficiency would be 5.5%.", "The remaining notes are on the crystal's structure and ground state.", "The crystal lies 59 meV per atom above another structure of this formula, a measured one (COD 1521250) in space group R-3m."]}, "run_times": {"this_property": ["HSE06 single point with band energies (6 atoms, 108 k-points, bands at 1 k-point): 16 s on 16 vCPUs (AMD EPYC).", "r²SCAN+rVV10 single point with independent-particle optics, 2 runs (6 atoms, 144 k-points): 10 s (1 k-point for the optics, 21 empty bands) and 1.7 min (34 empty bands, k·p interpolation between the k-points) on 4 vCPUs (AMD EPYC).", "Together these used 12 vCPU-minutes."]}}